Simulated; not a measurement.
{"fragment": "Al(CH2CHCH2)I2", "formula": "AlC3H5I2", "face": "NiAl(100)", "about": "Part of a network of reactions for the thermal atomic layer deposition of NiAl on itself. The slab was cut from the crystal at rev-vdW-DF2's lattice (a = 2.881 Å), and is 8.6 Å thick, with its lowest 57% of atoms held and Al outermost. In rev-vdW-DF2 its surface energy is 26% above that of the lowest face that was tried, (110), at chemical potentials midway between those of the film's equilibria with its two neighbouring solids. In rev-vdW-DF2's tests of this slab with Cl, CO and an adatom, a finer k-mesh than the energies' moved an energy of adsorption by up to 0.02 eV (1.4%), a wider cell (where the site was the same) by 0.007 eV (0.4%), and more held layers by 0.03 eV (1.9%), where the percentages are of those energies' mean size.", "method": "Plane-wave PAW DFT. rev-vdW-DF2 made the structures and vibrations, from starts that learned potentials proposed, and r²SCAN+rVV10, optB88-vdW and RPBE are single points on those structures. optB88-vdW is close kin to rev-vdW-DF2, so their agreement shows little, and RPBE has no dispersion, so it binds large fragments too weakly. A star marks what is adsorbed. Each fragment is alone in its cell on a clean face, where a film that grows is crowded and rough. Energies are electronic, with no zero-point energy unless they say so. The slab is Al48Ni36, with its lowest 48 atoms held, in a cell of 1.00 nm² by 25 Å, with a dipole correction. Its k-mesh is 2×2 shifted for structures and 3×3 shifted for energies, which are extrapolated from a Gaussian smearing of 0.2 eV. Each energy had a search for lower electronic states. rev-vdW-DF2's also tested for a magnet, and the other methods have spin only where it found one. Free molecules and solids were relaxed in rev-vdW-DF2 too, in cells and meshes of their own, and each method has one cutoff for them and the slab. Atoms count as bonded within 1.22 times the sum of their covalent radii plus 0.1 Å, and hollows of different stacking aren't told apart. Wavenumbers are with the slab held still, so by the reduced mass the stretch of a bond to one of its atoms is too low, by up to about half where that atom is much the lighter.", "search": "The learned potential PET-MAD relaxed 112 starts, which were made by docking it at random sites. It then tried 96 changes to the lowest. Another learned potential relaxed 144 more starts. DFT relaxed 3 of the proposed structures.", "known_errors": ["Against 9 binding energies of H, O and small molecules on Ru, Rh and Ir, derived from measurements, the mean absolute error was 0.33 eV (29% of the mean size) in rev-vdW-DF2, 0.49 (43%) in r²SCAN+rVV10, 0.33 (29%) in optB88-vdW and 0.29 (25%) in RPBE. In rev-vdW-DF2, all of them were too strong. RPBE's error is mostly that of NH₃ and two alkanes, which it binds too weakly or not at all. In rev-vdW-DF2, 7 differences between them of over 0.2 eV (0.61 on average) were 25% off, and 100% had the right sign. So rev-vdW-DF2 missed our pass mark (0.2 eV and 25%, with differences under 50% off and 85% right in sign). Trends between faces are barely tested. No measured case had a halogen, a precursor or a large ligand, or was on Mo or a compound.", "In all 26 whole reactions that were checked against tabulated enthalpies (of metal halides, carbonyls and RuO₄), all four methods put the way from the gaseous precursor to the film too far uphill, by a mean 1.6 to 1.9 eV a molecule (47% to 57% of the mean size). Their spread doesn't show this error, and how it's shared among the steps is unknown.", "A random 75 early fragments were searched again, about three times as hard and from another seed. In rev-vdW-DF2 that found a state over 0.1 eV lower (3% of a mean formation energy) in 6 of them, by at most 0.8 eV. The larger ones among them had had about 50 to 65 starts on PET-MAD, where later ones have 112."], "first_starts_that_became_something_else_on_PET-MAD": {"Al(CH2CHCH2)I* + I*": 28, "Al(CH2CHCH2)* + 2 I*": 8, "AlI* + CH2CHCH2* + I*": 2, "AlI2* + CH2CHCH2*": 2}, "adsorption_energy_eV": {"reaction": "Al(CH2CHCH2)I2(g) → Al(CH2CHCH2)I2*", "rev-vdW-DF2": -3.76, "r²SCAN+rVV10": -3.93, "optB88-vdW": -3.83, "RPBE": -2.22, "range": "1.71 eV, 50% of their mean size (0.17 eV without RPBE)", "signs": "agree"}, "formation_energy_eV": {"reaction": "Al(solid) + 3 CH4(g) + 2 HI(g) → Al(CH2CHCH2)I2* + 4.5 H2(g)", "rev-vdW-DF2": -2.3, "r²SCAN+rVV10": -2.19, "optB88-vdW": -2.63, "RPBE": -0.41, "range": "2.22 eV, 118% of their mean size (0.44 eV without RPBE)", "signs": "agree"}, "desorption": {"about": "Whole, by detailed balance with an ideal gas, assuming that every collision sticks with no barrier, on 15 sites a nm². It may react sooner. The adsorbate's atoms vibrate harmonically on a rigid slab, with imaginary modes and those under 50 cm⁻¹ raised to that, which understates the entropy of what is loosely bound.", "°C": [200, 300, 400], "rev-vdW-DF2_zero_point_change_on_adsorbing_eV": -0.03, "free_energy_of_adsorption_at_10_Pa_eV": {"rev-vdW-DF2": [-2.24, -1.92, -1.61], "r²SCAN+rVV10": [-2.41, -2.09, -1.78], "optB88-vdW": [-2.31, -1.99, -1.67], "RPBE": [-0.7, -0.38, -0.07]}, "log10_rate_constant_per_s": {"rev-vdW-DF2": [-20.2, -13.3, -8.4], "r²SCAN+rVV10": [-22.0, -14.8, -9.7], "optB88-vdW": [-20.9, -13.9, -9.0], "RPBE": [-3.8, 0.2, 3.1], "range": [18.2, 15.0, 12.8], "range_without_RPBE": [1.8, 1.5, 1.3]}}, "in_rev-vdW-DF2": {"bonded": "Al to 1 Al; C to 1 Al (×2); I to 1 Al (×2)", "bonds_to_the_slab_Å": {"Al1–Al(s)": [2.51], "C5–Al(s)": [2.08], "C7–Al(s)": [2.01], "I10–Al(s)": [2.73], "I11–Al(s)": [2.77]}, "own_bonds_Å": {"Al1–C2": 1.99, "C2–C5": 1.55, "C5–C7": 1.54, "Al1–I10": 2.79, "Al1–I11": 2.9}, "bader_charge_e": -2.44, "bader_charges_e": {"Al1": 1.01, "C2": -0.66, "C5": -0.58, "C7": -0.65, "I10": -0.75, "I11": -0.72}, "work_function_eV": {"clean": 4.22, "with_it": 4.23}, "largest_move_of_a_slab_atom_Å": 0.22, "wavenumbers_cm-1": "24 38 49 65 78 90 116 134 165 191 226 273 344 407 542 569 601 652 834 932 972 998 1038 1108 1135 1209 1359 1376 2836 2845 2914 2916 2964", "poses_and_their_eV_above_it_on_the_structures_mesh": [["Al to 1 Al; C to 1 Al (×2); I to 1 Al (×2)", 0.0], ["Al to 1 Al; C to 1 Al (×2); I to 1 Al (×2)", 0.11], ["Al to 2 Al; C to 1 Al (×3); I to 1 Al", 0.36]], "structure_Å": "Al1 0.00 0.00 2.38; C2 1.67 -0.60 3.28; H3 1.48 -1.63 3.63; H4 2.00 -0.01 4.15; C5 2.73 -0.56 2.16; H6 3.53 -1.30 2.40; C7 3.40 0.83 2.04; H8 2.65 1.61 2.28; H9 4.20 0.95 2.79; I10 -1.75 -2.14 2.70; I11 -2.07 1.98 2.81; Al(s) 0.01 0.43 -0.09; Al(s) 2.33 -1.16 0.20; Al(s) 3.97 1.20 0.15; Al(s) -1.57 -1.98 -0.02; Al(s) -2.45 1.95 0.06"}, "run_times": ["a search for a fragment's poses with the learned potential PET-MAD (95 atoms): 819 s on 16 vCPUs (AMD EPYC).", "relaxations with a learned potential, and not DFT (95 atoms): 27 s on one shared H100.", "rev-vdW-DF2 relaxation of a slab, 4 runs (84 to 95 atoms): 53 to 84 s each on 16 vCPUs (AMD EPYC, Intel Xeon).", "rev-vdW-DF2 single point on a slab, with a search for lower electronic states, 3 runs (84 to 95 atoms): 25 to 516 s each on 16 vCPUs (AMD EPYC, Intel Xeon).", "r²SCAN+rVV10 single point on a slab, with a search for lower electronic states, 2 runs (84 to 95 atoms): 111 to 214 s each on 16 vCPUs (AMD EPYC, Intel Xeon).", "optB88-vdW single point on a slab, with a search for lower electronic states, 2 runs (84 to 95 atoms): 37 to 84 s each on 16 vCPUs (AMD EPYC, Intel Xeon).", "RPBE single point on a slab, with a search for lower electronic states, 2 runs (84 to 95 atoms): 58 to 76 s each on 16 vCPUs (Intel Xeon).", "rev-vdW-DF2 force constants of an adsorbate by finite differences in the DFT code, 2 runs (95 atoms): 405 to 717 s each on 16 vCPUs (AMD EPYC, Intel Xeon)."]}